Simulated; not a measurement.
{"property": "XPS core-level shifts at a defect", "host": "zinc-blende GaP", "formula": "GaP", "space_group": "F-43m", "defect": "Os on a site of Ga", "symbol": "Os_Ga(+1)", "charge": 1, "series": ["Core-level shifts of the host's atoms around a guest on a site of Ga in zinc-blende GaP"], "method": "Every value is calculated by DFT, and not measured, in the plane-wave PAW program VASP 6.6.1. The cell has 216 sites, on a lattice from r²SCAN in our DFT code, with one mean-value k-point, a cutoff of 410 eV, a finer grid for the density than usual and the PAW files Ga_GW, Os_pv and P_GW. The Ga that gets a hole has Ga_d_GW instead, whose d shell is in the valence, both with the hole and without, but not in the relaxation or the table of atoms. The start is the lowest state of this charge in an earlier search of many sites, shapes and spins, in r²SCAN and HSE06. Its relaxation is in the meta-GGA r²SCAN, as a closed shell. That state's bonds, charges and core levels are used to choose at most three atoms, within 5.5 Å of the defect. On that structure, r²SCAN, the screened hybrid HSE06 and the GGA PBEsol give each one's binding energy as the difference of two total energies (ΔSCF), without and with a whole core hole. Its electron leaves the cell, the valence electrons relax, and the atoms and the other core electrons are held. The hole has no spin, and there is no spin–orbit coupling. Such an energy holds a constant of the PAW file, so only its shift is given, from a reference in the same supercell. Our own code aligns each cell with the perfect one by its far atoms' core levels, and takes out the potential of a charged defect's images, as Kumagai and Oba's point charges (Phys. Rev. B 89, 195205) in the crystal's calculated static permittivity. Bader charges are from critic2, with the smooth valence density summed in the whole density's basins, so they can differ from all-electron ones. The warm-ups start from neutral atoms' density, which in a charged cell draws a harmless warning from VASP's mixer (BRMIX).", "definitions": "A positive shift is to a higher binding energy. It's that between two peaks of one sample, with one Fermi level, in the limit of few defects. A defect that moves the Fermi level also moves all the peaks together, which isn't counted. A charged defect's own potential is counted, with no screening by free carriers or by a nearby defect of the other sign. The initial-state part is from the Kohn–Sham core level in the ground state, and the screening part is the rest, which is negative where the electrons screen the hole better than at the reference. The final state is the one that an SCF with a closed shell reached, and there are no satellites, widths or intensities. Few atoms lie beside a dilute defect, so a shift doesn't show that its peak could be seen. A small v is a vacancy.", "lab_check": "This method missed its lab check, whose mark was a mean miss of 25%. On 36 shifts of a host's atom with one or two known bonds changed, r²SCAN's mean miss was 0.63 eV, or 56% of the measured shifts' mean size (59% in HSE06 and 52% in PBEsol). Of the 34 that were measured at 0.3 eV or more, it gave 33 the right sign and 1 almost no shift, but it gave the smaller shift of Si–H in silicon the wrong sign. All are lines of O, C, Si, Ge or As, so no metal's line was checked, and none was measured at a lone defect in a bulk crystal. They are of the same bond at a surface, at an interface or in a film, where its strain, screening and charge differ. Our shift was too large in 13 of the 14 where our defect was charged (mostly O–H), and too small in 15 of the 22 where it was neutral. On 6 shifts between two forms of a guest, mostly in heavily doped or implanted samples, r²SCAN's mean miss was 2.55 eV (89%), with every sign right. Most of that miss is from two shifts in SiO₂ between forms of opposite charge, which it made about 2.5 times too large.", "known_error": "In our tests in r²SCAN, a cell about twice as large moved 35 shifts at 16 charged defects by a mean 0.02 eV (1.5% of their mean size) and at most 0.08, and 12 shifts at 6 neutral ones by a mean 0.04 eV (6%) and at most 0.15, at a deep defect in silicon. A cutoff of 600 eV with harder PAW files for the light elements moved 20 shifts by a mean 0.01 eV (0.7%). Like atoms' core levels in the perfect cells differ by up to 0.04 eV, and mostly by under 0.01, so a shift of under 0.1 eV means little. Searching 47 defects again, with three times the random moves, found a state that was over 0.1 eV lower at 5 of their 154 stable charges (3%), all in oxides.", "notes": ["Os's own line isn't given, as this defect is the reference for Os's other forms in this crystal.", "With one k-point, atoms that should be alike beside a deep defect in silicon can differ in their places and shifts, and the most shifted of them is the one given. This host has shown the same error.", "In our tests on a few gas molecules, the frozen core of this PAW file for P made P 2p shifts about 8% larger than all-electron ΔSCF's in PySCF."], "lines": [{"line": "P 2p", "atom": "P3", "which": "the P whose bonds the defect changes most, or one of several such, which is on or near a site of its own, 2.3 Å from the nearest part of the defect", "neighbours_in_r²SCAN": "1 Os at 2.27 Å and 3 Ga at 2.41 Å", "Bader_charge_in_r²SCAN_e": -0.54, "against": "the line of P in the perfect crystal", "shift_eV": {"r²SCAN": 0.61, "HSE06": 0.66, "PBEsol": 0.55}, "agreement_between_methods": "The three methods agree on the sign. They span 0.11 eV, or 18% of their mean size.", "parts_in_r²SCAN_eV": {"initial_state": 0.72, "screening": -0.11}, "alignment_and_images_included_in_r²SCAN_eV": 0.19, "reference_sites_in_r²SCAN": [{"neighbours": "4 Ga at 2.36 Å", "Bader_charge_e": -0.8}]}, {"line": "Ga 2p", "atom": "Ga8", "which": "of the Ga at and around the defect, the one with the largest initial-state shift, which is on or near a site of its own, 3.9 Å from the nearest part of the defect", "neighbours_in_r²SCAN": "4 P at 2.35 to 2.41 Å", "Bader_charge_in_r²SCAN_e": 0.78, "against": "the line of Ga in the perfect crystal", "shift_eV": {"r²SCAN": 0.21, "HSE06": 0.24, "PBEsol": 0.18}, "agreement_between_methods": "The three methods agree on the sign. They span 0.06 eV, or 29% of their mean size.", "parts_in_r²SCAN_eV": {"initial_state": 0.28, "screening": -0.07}, "alignment_and_images_included_in_r²SCAN_eV": 0.18, "reference_sites_in_r²SCAN": [{"neighbours": "4 P at 2.36 Å", "Bader_charge_e": 0.8}]}], "structure_in_r²SCAN": {"shape": "One Os lies on a 4-fold site of Ga, with 4 P at 2.27 Å.", "largest_force_eV_per_Å": 0.02, "triplet_above_the_closed_shell_at_this_structure_and_k_point_eV": 1.11, "nearest_and_most_shifted_atoms": {"columns": "atom, x, y and z (Å from the defect's middle), Bader charge (e), and initial-state shift (eV; Ga 2p and P 2p) from its own site in the perfect crystal, or for one of the defect's own atoms from its reference. The initial-state shifts of Ga are rough here, with the d shell frozen, which has moved them by up to 0.6 eV, or more than their size", "rows": ["Os1 0.000 0.000 0.000 +0.05 –", "P2 1.308 1.316 1.304 -0.54 +0.72", "P3 1.303 -1.306 -1.319 -0.54 +0.72", "P4 -1.317 -1.306 1.304 -0.54 +0.72", "P5 -1.309 1.310 -1.309 -0.54 +0.72", "Ga6 2.725 -0.022 2.722 +0.78 +0.29", "Ga7 0.021 -2.725 2.721 +0.78 +0.29", "Ga8 2.723 -2.725 0.018 +0.78 +0.30", "Ga9 -0.032 2.732 2.721 +0.78 +0.29", "Ga10 -2.735 0.031 2.721 +0.78 +0.29", "Ga11 2.724 2.733 -0.035 +0.78 +0.29", "Ga12 2.723 0.031 -2.736 +0.78 +0.29", "Ga13 -2.733 -2.727 -0.034 +0.78 +0.29", "Ga14 -0.032 -2.726 -2.736 +0.78 +0.29", "Ga15 -2.730 -0.023 -2.732 +0.78 +0.29", "Ga16 -2.732 2.731 0.019 +0.78 +0.28"]}, "primitive_cell_Å": ["2.7260 -2.7260 0.0000", "-2.7260 0.0000 -2.7260", "2.7260 2.7260 0.0000"], "supercell_matrix": [[-3, -6, -3], [-3, 0, 3], [-3, 0, -3]], "nearest_image_Å": 16.4}, "run_times": ["r²SCAN relaxation in VASP, with core levels and a triplet's single point (216 atoms): 1,198 s on 16 vCPUs (Intel Xeon).", "r²SCAN relaxation of the perfect cell in VASP, with core levels (216 atoms): 505 s on 16 vCPUs (AMD EPYC).", "r²SCAN single point in VASP, and its Bader charges in critic2, 2 runs (216 atoms): 823 to 933 s each on 16 vCPUs (AMD EPYC, Intel Xeon).", "r²SCAN single points without a core hole and with each, in VASP, from a semilocal warm-up, 4 runs (216 atoms): 860 to 1,057 s each on 16 vCPUs (AMD EPYC, Intel Xeon).", "HSE06 single point without a core hole, in VASP, from a semilocal warm-up, 4 runs (216 atoms): 1,402 to 2,144 s each on 16 vCPUs (AMD EPYC).", "HSE06 single point with a core hole, in VASP, from a semilocal warm-up, 4 runs (216 atoms): 1,848 to 2,580 s each on 16 vCPUs (AMD EPYC, Intel Xeon).", "PBEsol single points without a core hole and with each, in VASP, from a semilocal warm-up, 4 runs (216 atoms): 366 to 584 s each on 16 vCPUs (AMD EPYC).", "PBEsol single point without a core hole, in VASP, from a semilocal warm-up (216 atoms): 176 s on 16 vCPUs (Intel Xeon)."]}